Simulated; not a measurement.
{"material": "amorphous Ge₃₇Ti₂₈Al₂₄Si₁₁ oxide", "family": "optical oxide films and glasses", "design": {"base": "Ge", "second": "Ti", "second_percent": 28, "third": "Si", "third_percent": 11, "fourth": "Al", "fourth_percent": 24}, "nominal_atomic_percent": {"Al": 8.33, "Ge": 12.85, "O": 65.28, "Si": 3.82, "Ti": 9.72}, "method": "One cell of this glass, which learned potentials quenched from the melt and DFT then relaxed. One cell's values scatter about the glass's. Springs kept the hot anions from pairing. So fast a quench leaves more disorder than a real glass has, and the composition may really crystallise or unmix. VASP then calculated the cells in r²SCAN+rVV10 at one k-point, without spin. A cell counts as relaxed if no force is over 0.15 eV/Å. A learned potential proposes how the ions follow a strain or a field, and directions in which it slides are pinned. That can leave one cell's modulus a fifth too high. The moduli are Voigt's averages, an upper bound. Neighbours are counted within 1.32 times the cation's usual distance to its three nearest anions, and their means are over the cations. The mean bond length averages each kind of bond's median. The formation energy is from the elements' crystals and molecules, whose runs had their own cutoff and k-meshes, with no correction. The electrons' responses are plain r²SCAN's. The spectrum is of independent electrons on a finer mesh, with the empty bands raised by HSE06's shift. Tauc's line is fitted where α is 30,000 to 200,000 per cm, and no gap is given where it ends well below the cells' lowest transitions. The index is at 633 nm, from ε∞ in a finite field, with that spectrum's dispersion.", "check_against_measurements": {"summary": "Against measurements on dense films and bulk glasses of oxides and oxynitrides, this method's mean error, and its root-mean-square error in a change, were: density 1% low and 5% (45 cases); Young's modulus 18% low and 21% (29 cases); index 1% high and 3% (34 cases); dielectric constant κ 3% low and 37% (76 cases); Tauc gap 13% low and 23% (31 cases, and 1 with no value). Over amorphous materials of all sorts, they were 1% high and 2% for 50 bond lengths, and 1% high and 13% for 53 coordination numbers. No formation energy or thermal conductivity was compared.", "properties": {"density": {"bar": "met", "least_change_taken_as_resolved": "12%"}, "Young's modulus": {"bar": "missed, with an error in a change of 21% (23% among films), against a bar of 11% and 64% for predicting no change", "least_change_taken_as_resolved": "26%"}, "refractive index": {"bar": "missed, with an error in a change of 4.1% among films, against a bar of 3.5% and 19% for predicting no change", "least_change_taken_as_resolved": "7%"}, "dielectric constant κ": {"bar": "missed, with an error in a change of 37% (45% among films), against a bar of 15% and 90% for predicting no change", "least_change_taken_as_resolved": "57%"}, "Tauc gap": {"bar": "missed, with an error in a change of 23%, against a bar of 9% and 39% for predicting no change", "least_change_taken_as_resolved": "26%"}, "mean bond length": {"bar": "missed, with an error in a change of 2.7% among films, against a bar of 2% and 22% for predicting no change", "least_change_taken_as_resolved": "4%"}, "mean coordination number": {"bar": "missed, with an error in a change of 13% (15% among films), against a bar of 10% and 69% for predicting no change", "least_change_taken_as_resolved": "17%"}}}, "atoms_in_the_cell": {"Al": 8, "Ge": 13, "O": 64, "Si": 4, "Ti": 9}, "density_g_per_cm3": 3.52, "youngs_modulus_gpa": 74.665, "mean_coordination": 4.441, "mean_bond_length_angstrom": 1.799, "formation_energy_ev_per_atom": -2.554, "static_dielectric_constant": 8.465, "refractive_index": 1.795, "tauc_gap_ev": 4.331, "bulk_modulus_gpa": 59.533, "shear_modulus_gpa": 28.918, "electronic_dielectric_constant": 3.124, "hse06_gap_between_levels_at_gamma_ev": 4.289, "failures": [], "structure_from_the_learned_potential": {"cubic_cell_side_angstrom": 10.905, "positions_angstrom": {"Al": [[8.754, 5.068, 1.547], [1.36, 7.211, 9.096], [7.247, 6.737, 0.095], [7.855, 4.075, 9.299], [4.14, 8.256, 7.441], [8.776, 1.35, 5.473], [9.557, 0.253, 2.294], [2.954, 5.999, 1.647]], "Ge": [[10.066, 3.802, 7.305], [4.947, 1.602, 2.069], [2.261, 4.491, 6.585], [5.149, 5.276, 7.807], [8.128, 9.542, 9.421], [7.851, 8.001, 6.474], [0.381, 4.333, 10.241], [0.254, 10.074, 9.506], [10.13, 9.277, 4.591], [4.26, 7.53, 10.341], [5.312, 10.439, 9.472], [5.015, 8.603, 4.472], [5.878, 10.785, 6.241]], "O": [[5.565, 7.716, 3.11], [8.147, 5.281, 10.625], [3.38, 7.57, 0.958], [5.945, 4.408, 9.136], [5.325, 7.005, 7.953], [9.521, 10.342, 10.021], [1.311, 2.971, 10.85], [0.112, 1.012, 1.724], [3.512, 4.86, 0.403], [10.084, 2.12, 6.521], [9.769, 5.388, 3.05], [4.756, 1.167, 6.784], [2.898, 9.647, 7.065], [3.141, 7.684, 8.953], [5.547, 6.441, 10.677], [5.798, 4.476, 6.399], [6.963, 10.872, 9.575], [9.302, 7.906, 5.404], [9.745, 9.558, 2.963], [0.743, 8.528, 9.992], [0.263, 10.293, 7.758], [6.601, 8.839, 5.577], [2.967, 3.438, 5.404], [8.205, 0.698, 1.234], [8.826, 1.231, 3.636], [3.29, 8.997, 3.552], [3.872, 5.33, 3.069], [7.402, 0.613, 6.222], [1.311, 5.718, 9.917], [3.579, 2.282, 2.928], [0.508, 7.09, 7.554], [3.94, 7.876, 5.707], [8.375, 3.225, 1.89], [3.941, 0.562, 9.372], [2.37, 10.332, 1.256], [1.33, 6.272, 2.145], [8.193, 3.756, 7.521], [4.848, 9.189, 10.62], [1.622, 5.765, 5.514], [0.762, 8.399, 4.955], [1.061, 0.567, 10.112], [1.194, 3.876, 3.038], [6.28, 2.11, 3.119], [9.909, 4.153, 9.099], [9.86, 2.157, 10.697], [7.719, 8.226, 10.395], [5.937, 4.504, 1.614], [8.045, 3.081, 4.831], [6.926, 5.374, 4.222], [5.343, 9.674, 7.782], [7.422, 2.715, 10.324], [9.915, 10.767, 5.49], [4.891, 2.336, 0.488], [8.365, 9.042, 7.757], [9.867, 5.109, 6.089], [5.018, 10.796, 1.965], [3.41, 4.999, 7.798], [0.94, 3.925, 7.559], [7.642, 6.343, 6.82], [10.472, 4.723, 0.899], [4.856, 10.345, 4.868], [1.899, 1.529, 7.393], [7.569, 6.44, 1.82], [1.628, 0.03, 5.144]], "Si": [[0.431, 1.614, 0.273], [0.301, 5.088, 2.405], [7.808, 2.496, 3.307], [8.409, 2.079, 0.474]], "Ti": [[0.086, 6.626, 5.94], [6.027, 5.907, 2.845], [5.091, 4.113, 0.097], [2.412, 9.341, 5.146], [7.5, 4.725, 5.902], [0.533, 0.66, 6.552], [3.34, 0.523, 7.64], [3.683, 9.517, 1.679], [2.931, 3.772, 3.619]]}}, "structure_relaxed_by_dft": {"cubic_cell_side_angstrom": 10.877, "positions_angstrom": {"Al": [[8.78, 5.054, 1.569], [1.289, 7.226, 9.108], [7.283, 6.746, 0.137], [7.866, 4.085, 9.301], [4.037, 8.279, 7.439], [8.716, 1.356, 5.48], [9.612, 0.288, 2.314], [2.988, 5.936, 1.552]], "Ge": [[10.008, 3.823, 7.275], [4.96, 1.479, 2.071], [2.257, 4.501, 6.556], [5.115, 5.249, 7.861], [8.088, 9.566, 9.37], [7.809, 8.028, 6.435], [0.402, 4.325, 10.208], [0.225, 10.06, 9.479], [10.104, 9.259, 4.591], [4.338, 7.408, 10.13], [5.263, 10.402, 9.444], [4.957, 8.544, 4.442], [5.804, 10.734, 6.209]], "O": [[5.527, 7.7, 3.051], [8.162, 5.277, 10.63], [3.363, 7.463, 0.77], [5.953, 4.396, 9.158], [5.168, 7.002, 8.272], [9.459, 10.46, 9.891], [1.372, 2.972, 10.785], [0.201, 1.031, 1.73], [3.574, 4.724, 0.389], [10.014, 2.127, 6.519], [9.798, 5.359, 3.074], [4.706, 1.17, 6.778], [2.891, 9.691, 6.981], [3.001, 7.784, 8.894], [5.583, 6.396, 10.852], [5.744, 4.542, 6.404], [6.905, 0.005, 9.549], [9.243, 7.878, 5.355], [9.789, 9.553, 2.946], [0.539, 8.479, 10.006], [0.342, 10.263, 7.724], [6.562, 8.862, 5.507], [3.02, 3.468, 5.39], [8.255, 0.695, 1.249], [8.885, 1.273, 3.654], [3.245, 8.883, 3.516], [3.89, 5.301, 3.01], [7.312, 0.63, 6.169], [1.338, 5.715, 9.907], [3.621, 2.226, 2.927], [0.433, 7.076, 7.56], [3.979, 7.781, 5.74], [8.382, 3.218, 1.905], [3.866, 0.528, 9.363], [2.339, 10.15, 1.154], [1.382, 6.236, 2.109], [8.133, 3.792, 7.516], [4.866, 9.083, 10.521], [1.603, 5.786, 5.504], [0.76, 8.404, 4.995], [1.08, 0.568, 10.059], [1.245, 3.844, 3.039], [6.315, 1.955, 3.108], [9.88, 4.154, 9.078], [9.889, 2.188, 10.696], [7.737, 8.208, 10.317], [6.0, 4.405, 1.695], [7.97, 3.094, 4.831], [6.906, 5.433, 4.241], [5.323, 9.623, 7.748], [7.437, 2.722, 10.322], [9.828, 10.72, 5.525], [4.971, 2.23, 0.493], [8.336, 9.091, 7.696], [9.753, 5.142, 6.069], [4.976, 10.641, 1.936], [3.378, 4.995, 7.813], [0.91, 3.968, 7.514], [7.491, 6.402, 6.865], [10.483, 4.69, 0.914], [4.711, 10.287, 4.87], [1.852, 1.605, 7.29], [7.616, 6.43, 1.858], [1.555, 0.068, 5.051]], "Si": [[0.497, 1.624, 0.269], [0.353, 5.064, 2.412], [7.801, 2.48, 3.307], [8.432, 2.083, 0.493]], "Ti": [[0.065, 6.637, 5.93], [6.029, 5.898, 2.804], [5.176, 4.018, 0.146], [2.411, 9.401, 5.089], [7.465, 4.769, 5.892], [0.496, 0.678, 6.518], [3.271, 0.58, 7.629], [3.654, 9.334, 1.6], [2.987, 3.742, 3.594]]}}, "run_times": ["melt and quench on the learned potential PET-MAD-S 1.6 (with VASP's single points, to correct its pressure), 6 runs (98 to 103 atoms): 4,413 to 7,208 s each on 4 vCPUs (AMD EPYC, Intel Xeon).", "r²SCAN+rVV10 relaxation in VASP, 6 runs (98 to 103 atoms): 568 to 3,091 s each on 16 vCPUs (AMD EPYC, Intel Xeon).", "r²SCAN response to a field in VASP, 4 runs (98 to 103 atoms): 1,220 to 2,382 s each on 16 vCPUs (AMD EPYC, Intel Xeon).", "r²SCAN+rVV10 force constants in VASP, 4 runs (98 to 103 atoms): 958 to 1,509 s each on 16 vCPUs (AMD EPYC, Intel Xeon).", "r²SCAN+rVV10 elastic constants in VASP, 6 runs (98 to 103 atoms): 1,723 to 3,247 s each on 16 vCPUs (AMD EPYC, Intel Xeon).", "HSE06 levels in VASP, 4 runs (98 to 103 atoms): 237 to 307 s each on 16 vCPUs (AMD EPYC).", "r²SCAN optical spectrum in VASP, 4 runs (98 to 103 atoms): 677 to 1,029 s each on 16 vCPUs (AMD EPYC, Intel Xeon).", "r²SCAN response to a field in VASP (again, by damped steps, as the Born charges had missed their sum rule) (103 atoms): 2,411 s on 16 vCPUs (AMD EPYC)."]}